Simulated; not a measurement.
{"formula": "Ba3Mo2O8", "space_group": "C2", "property": "phonon spectrum", "method": {"name": "harmonic phonons by finite displacements in r²SCAN+U", "program": "The DFT code for the forces and phonopy 4.13 for the interpolation, with our own scripts for the force constants and sums", "known_error": "In our tests of r²SCAN on magnetic insulators, mostly with a U, the highest optical frequency at Γ, without any longitudinal shift, was typically 1% from the measured one and at worst 35% (17 crystals), and the entropy, which lacks the spins' part, up to 22% too low (4)."}, "notes": ["The force constants are from frozen waves at 6 distinct wavevectors, on a superlattice that is at least 11 Å across.", "The LO–TO splitting is from Born charges and ε∞ found by perturbation theory with PBEsol+U, on the crystal as relaxed in PBEsol+U, with a U of 4.38 eV on Mo, so the longitudinal modes and the highest frequency are less sure than the rest.", "The optical frequencies at Γ are without the shift of the longitudinal modes.", "The sums over the modes are given whether or not the crystal survives to each temperature, and leave out anharmonicity, thermal expansion and the spins' part.", "An instability between the calculated wavevectors could be missed, as could a weak one to a uniform strain.", "The Debye temperature is that of a Debye spectrum with the same mean frequency, and can lie far from the usual one, which rests on the sound waves.", "Wavevectors q are in the reciprocal axes of the conventional cell.", "The remaining notes are on the crystal's structure and ground state.", "The gap in r²SCAN+U may be too narrow, but a U on Mo or W can also open a gap in a crystal that is really a metal.", "r²SCAN+U can choose the wrong magnetic order, or give one to a crystal that really has none.", "A U can give moments to a compound with one d electron that really has none, as it does the metal SrVO₃, and VO₂, whose ions really pair.", "With a U, an order of the d orbitals can distort a crystal far more than it really does."], "caution": "Some of these results are doubtful; see the notes after them.", "structure": {"cell": {"a": 10.433, "b": 5.952, "c": 7.898, "beta": 116.34}, "sites": [["Ba", "2a", 0, 0, 0], ["Ba", "4c", 0.2041, 0.9668, 0.6057], ["Mo", "4c", 0.0984, 0.4679, 0.7875], ["O", "4c", 0.0129, 0.7207, 0.298], ["O", "4c", 0.0341, 0.2411, 0.3117], ["O", "4c", 0.1926, 0.369, 0.0314], ["O", "4c", 0.2319, 0.4694, 0.6945]], "relaxed_in": "r²SCAN+U (U = 2.7 eV on Mo)", "starting_structure": "a calculated one from the Open Quantum Materials Database"}, "values": {"has_imaginary_modes": false, "highest_frequency_cm-1": 836, "optical_frequencies_at_gamma_cm-1": [40, 67, 74, 78, 83, 89, 94, 96, 100, 103, 118, 125, 130, 140, 149, 158, 174, 202, 221, 240, 252, 267, 273, 292, 305, 305, 341, 377, 661, 670, 704, 710, 712, 716, 833, 834], "highest_longitudinal_frequency_at_gamma_cm-1": 836, "frequencies_at_zone_boundary_cm-1": {"q = (0, 0, 1/2)": [17, 30, 51, 51, 58, 67, 83, 85, 97, 98, 103, 107, 107, 109, 115, 133, 143, 147, 151, 172, 179, 232, 260, 261, 271, 287, 301, 318, 325, 356, 375, 666, 674, 703, 714, 722, 809, 830, 834], "q = (1, 0, 0)": [18, 36, 52, 53, 66, 81, 94, 98, 99, 100, 107, 114, 119, 123, 141, 155, 159, 167, 169, 185, 192, 213, 231, 249, 278, 288, 291, 309, 325, 341, 364, 666, 667, 700, 718, 764, 796, 820, 827], "q = (1/2, 1/2, 1/2)": [35, 43, 55, 59, 74, 75, 88, 91, 102, 104, 112, 119, 124, 131, 134, 137, 151, 160, 180, 191, 208, 222, 247, 260, 263, 272, 290, 307, 319, 343, 360, 664, 700, 704, 718, 743, 783, 822, 825], "q = (1/2, 1/2, 0)": [37, 56, 60, 61, 68, 74, 81, 86, 94, 100, 111, 112, 128, 134, 140, 146, 154, 168, 178, 189, 201, 224, 236, 256, 259, 277, 298, 305, 327, 338, 365, 669, 688, 705, 709, 730, 789, 823, 829], "q = (1, 0, 1/2)": [38, 48, 50, 65, 67, 77, 83, 86, 94, 103, 107, 117, 124, 130, 146, 150, 152, 154, 174, 196, 206, 209, 227, 264, 265, 286, 290, 300, 317, 343, 380, 657, 675, 704, 706, 746, 799, 822, 831]}, "dispersion_cm-1": {"(ζ, 0, 0)": {"ζ = 0": [0, 0, 0, 40, 67, 74, 79, 89, 94, 96, 97, 100, 118, 125, 127, 134, 140, 158, 173, 174, 204, 221, 240, 252, 267, 292, 299, 305, 310, 342, 377, 661, 670, 704, 712, 716, 801, 833, 834], "ζ = 1/2*": [19, 29, 34, 61, 65, 73, 84, 90, 97, 99, 101, 109, 122, 126, 132, 140, 147, 161, 168, 187, 195, 217, 237, 250, 275, 283, 300, 310, 318, 338, 372, 663, 669, 704, 715, 731, 803, 828, 830], "ζ = 1": [18, 36, 52, 53, 66, 81, 94, 98, 99, 100, 107, 114, 119, 123, 141, 155, 159, 167, 169, 185, 192, 213, 231, 249, 278, 288, 291, 309, 325, 341, 364, 666, 667, 700, 718, 764, 796, 820, 827]}, "(0, ζ, 0)": {"ζ = 0": [0, 0, 0, 40, 71, 77, 83, 84, 90, 94, 96, 103, 107, 124, 130, 140, 149, 158, 168, 181, 202, 221, 252, 262, 273, 276, 292, 305, 307, 341, 379, 661, 692, 705, 710, 716, 783, 833, 834], "ζ = 1/2*": [41, 52, 53, 61, 67, 77, 89, 93, 94, 103, 108, 114, 128, 131, 139, 139, 155, 169, 176, 189, 195, 224, 243, 256, 270, 277, 284, 309, 328, 333, 365, 670, 684, 705, 710, 745, 779, 823, 827], "ζ = 1": [18, 36, 52, 53, 66, 81, 94, 98, 99, 100, 107, 114, 119, 123, 141, 155, 159, 167, 169, 185, 192, 213, 231, 249, 278, 288, 291, 309, 325, 341, 364, 666, 667, 700, 718, 764, 796, 820, 827]}, "(0, 0, ζ)": {"ζ = 0": [0, 0, 0, 40, 67, 74, 78, 84, 89, 94, 96, 100, 103, 118, 125, 130, 147, 158, 170, 174, 203, 225, 240, 259, 267, 292, 305, 305, 328, 349, 377, 669, 670, 704, 712, 712, 802, 833, 836], "ζ = 1/4*": [16, 24, 37, 55, 59, 68, 78, 83, 92, 96, 100, 103, 105, 116, 119, 132, 143, 155, 161, 173, 191, 229, 249, 261, 271, 289, 302, 312, 328, 352, 376, 667, 673, 704, 713, 717, 806, 831, 835], "ζ = 1/2": [17, 30, 51, 51, 58, 67, 83, 85, 97, 98, 103, 107, 107, 109, 115, 133, 143, 147, 151, 172, 179, 232, 260, 261, 271, 287, 301, 318, 325, 356, 375, 666, 674, 703, 714, 722, 809, 830, 834]}}, "density_of_states": {"bin_width_cm-1": 50, "percent_of_modes": [5, 18, 18, 10, 6, 10, 8, 3, 0, 0, 0, 0, 0, 5, 7, 3, 5]}, "mean_frequency_cm-1": 286, "mean_frequency_by_element_cm-1": {"Ba": 93, "Mo": 247, "O": 368}, "debye_temperature_of_the_mean_frequency_K": 549, "widest_gap_cm-1": 277, "branch_groups": [{"branches": 31, "range_cm-1": [0, 380], "kinetic_energy_percent": {"O": 55, "Ba": 29, "Mo": 16}}, {"branches": 6, "range_cm-1": [657, 809], "kinetic_energy_percent": {"O": 83, "Mo": 17}}, {"branches": 2, "range_cm-1": [818, 836], "kinetic_energy_percent": {"O": 99}}], "zero_point_energy_meV_per_atom": 53.2, "vibrational_free_energy_meV_per_atom": {"50 K": 52, "100 K": 49, "200 K": 32, "298 K": 6, "600 K": -112, "1000 K": -324}, "vibrational_entropy_J_per_K_mol_atoms": {"50 K": 4.1, "100 K": 10.8, "200 K": 21.4, "298 K": 29.1, "600 K": 44.5, "1000 K": 56.8}, "isochoric_heat_capacity_J_per_K_mol_atoms": {"50 K": 6.8, "100 K": 12.6, "200 K": 17.9, "298 K": 20.4, "600 K": 23.4, "1000 K": 24.4}, "isochoric_specific_heat_at_298_K_J_per_g_K": 0.363, "mean_on_site_force_constant_N_per_m": {"Ba": 89, "Mo": 640, "O": 190}, "rms_displacement_along_one_axis_at_298_K_Å": null, "rms_displacement_along_one_axis_at_0_K_Å": null, "rms_displacement_by_axis_at_298_K_Å": null}, "ground_state": {"method": "r²SCAN+U", "program": "dft", "energy_above_hull_meV_per_atom": 73, "magnetic_order": "antiferromagnetic"}, "notes_on_the_results": {"notes": ["No mode is imaginary at the wavevectors that were calculated. Between them the interpolation dips to 15i cm⁻¹ in a few modes, which is probably its own error. Calculated directly at q = (2/5, 0, 1/5), where it gave 14i, the lowest mode is 17 cm⁻¹.", "The zone's boundary is listed only where a wave doubles the cell. The softest mode there has 62% of its kinetic energy on O and 30% on Ba. O moves furthest.", "The displacements are unsettled and may be far off, and the sums at 50 to 200 K are less sure than the rest, since they rest on the longest waves, which the interpolation makes too soft.", "The forces are those of its calculated antiferromagnetic order at 0 K.", "Its d or f orbitals are ordered, and how its modes split depends on which of their states the search found.", "The dispersion's lines are in the reciprocal axes of the conventional cell, and run from Γ up to the wave that doubles the primitive cell. A point with * is interpolated, which is least sure for the lowest branches, and can make a real mode imaginary. At ζ = 0 the longitudinal modes have their shift for that direction. Here the interpolation may well make the lowest modes too soft.", "The remaining notes are on the crystal's structure and ground state.", "The crystal's relaxation began in space group R-3m with 13 atoms in the primitive cell, and didn't keep that symmetry."]}, "run_times": {"this_property": ["r²SCAN+U single point, 199 runs (spin-polarised): from 18 s (26 atoms, 64 k-points) to 5.0 min (130 atoms, 20 k-points) on 16 vCPUs (AMD EPYC), summing to 4.9 h.", "r²SCAN+U single point (130 atoms, 20 k-points, spin-polarised): 2.6 min on 32 vCPUs (AMD EPYC).", "PBEsol+U single point, 3 runs (26 atoms, spin-polarised): from 15 s (24 k-points) to 99 s (98 k-points) on 4 vCPUs (Intel Xeon), summing to 2.4 min.", "PBEsol+U search for the lowest filling of the orbitals (26 atoms, 9 k-points, spin-polarised, light settings): 80 s on 4 vCPUs (AMD EPYC 9R14).", "PBEsol+U relaxation (26 atoms, 24 k-points, spin-polarised, 9 steps): 66 s on 4 vCPUs (Intel Xeon 6975P-C).", "PBEsol+U single point with band energies (26 atoms, 98 k-points, bands at 52 k-points, spin-polarised): 33 s on 16 vCPUs (AMD EPYC).", "PBEsol+U single point with band energies (26 atoms, 98 k-points, bands at 48 k-points, spin-polarised): 94 s on 4 vCPUs (AMD EPYC 9R45).", "PBEsol+U DFPT permittivity and Born charges with their ground state (26 atoms, 36 k-points, 48-point k-mesh for the field's response in a reduced basis, spin-polarised): 6.2 min on 16 vCPUs (AMD EPYC).", "phonopy, phonon spectrum and thermal properties from given force constants (13 atoms): 8 s on 4 vCPUs (Intel Xeon).", "phonopy, phonon density of states from given force constants (13 atoms): 4 s on 4 vCPUs (Intel Xeon).", "phonopy, phonon dispersion from given force constants (13 atoms): 2 s on 4 vCPUs (Intel Xeon).", "Together these used 82 vCPU-hours."]}}